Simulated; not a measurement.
{"series": "exchange with a surface group, as the crystal changes (reaction: H₂(g) + CH₃* → H* + CH₄(g); face: (111)A-2×2; cover of the other sites: none; other atom's group: H)", "what_changes": "the crystal", "about": "These values are gathered from the members' own records, and the series may have further members that aren't given here. A pair of members is compared in the methods that have both. The methods disagree on it if two put it in opposite orders, each by more than any stated margin, and it's otherwise too close to tell if one is within that margin. Signs are counted likewise. A percentage is null where the mean size is within the margin. Agreement between methods doesn't show that they're right.", "quantities": [{"quantity": "the barrier from the lowest earlier minimum on the surface to the saddle, in eV", "methods_and_checks": ["Plane-wave PAW DFT on slabs in the DFT code, with no zero-point terms. A learned potential proposed the structures, r²SCAN+rVV10 converged them, and any other method is a single point on those. This sort of step hasn't been checked against measurements. Where 17 of our saddles' energies from the gas were set against experiments, mostly for small molecules on silicon and metals, r²SCAN+rVV10 was off by 0.38 eV on average (70% of their mean size), and too low in 16. On the same structures the error was 0.30 eV (55%) in rev-vdW-DF2, 0.28 eV (51%) in RPBE. RPBE has no dispersion term, so can put a state that dispersion binds, as it does a large adsorbed molecule, far too high. The methods' agreement is therefore also counted without it."], "members": [{"member": "GaAs, at a surface Ga atom", "r²SCAN+rVV10": 1.44, "HSE06-D3(BJ)": 1.49, "rev-vdW-DF2": 1.45, "RPBE": 1.58, "ωB97M-V": 1.75}, {"member": "InP, at a surface In atom", "r²SCAN+rVV10": 1.22, "HSE06-D3(BJ)": 1.29, "rev-vdW-DF2": 1.25, "RPBE": 1.39, "ωB97M-V": 1.53}], "agreement": {"margin": 0.03, "all methods but RPBE": {"on_each_member's_sign": {"agree": 2, "disagree": 0}, "on_each_pair's_order": {"agree": 1, "disagree": 0}}, "all methods": {"on_each_member's_sign": {"agree": 2, "disagree": 0}, "on_each_pair's_order": {"agree": 1, "disagree": 0}}, "HSE06-D3(BJ) against r²SCAN+rVV10": {"on_each_member's_sign": {"agree": 2, "disagree": 0}, "on_each_pair's_order": {"agree": 1, "disagree": 0}, "mean_difference": 0.06, "mean_absolute_difference_as_percent_of_the_mean_size": 4.5, "mean_absolute_difference_in_changes_between_members_as_percent_of_their_mean_size": 9.1}, "rev-vdW-DF2 against r²SCAN+rVV10": {"on_each_member's_sign": {"agree": 2, "disagree": 0}, "on_each_pair's_order": {"agree": 1, "disagree": 0}, "mean_difference": 0.02, "mean_absolute_difference_as_percent_of_the_mean_size": 1.5, "mean_absolute_difference_in_changes_between_members_as_percent_of_their_mean_size": 9.1}, "ωB97M-V against r²SCAN+rVV10": {"on_each_member's_sign": {"agree": 2, "disagree": 0}, "on_each_pair's_order": {"agree": 1, "disagree": 0}, "mean_difference": 0.31, "mean_absolute_difference_as_percent_of_the_mean_size": 23.3, "mean_absolute_difference_in_changes_between_members_as_percent_of_their_mean_size": 0.0}, "RPBE against r²SCAN+rVV10": {"on_each_member's_sign": {"agree": 2, "disagree": 0}, "on_each_pair's_order": {"agree": 1, "disagree": 0}, "mean_difference": 0.155, "mean_absolute_difference_as_percent_of_the_mean_size": 11.7, "mean_absolute_difference_in_changes_between_members_as_percent_of_their_mean_size": 13.6}}}, {"quantity": "the largest rise on the whole way from the reactants to the products, any desorption included, in eV", "methods_and_checks": ["Plane-wave PAW DFT on slabs in the DFT code, with no zero-point terms. A learned potential proposed the structures, r²SCAN+rVV10 converged them, and any other method is a single point on those. This sort of step hasn't been checked against measurements. Where 17 of our saddles' energies from the gas were set against experiments, mostly for small molecules on silicon and metals, r²SCAN+rVV10 was off by 0.38 eV on average (70% of their mean size), and too low in 16. On the same structures the error was 0.30 eV (55%) in rev-vdW-DF2, 0.28 eV (51%) in RPBE. RPBE has no dispersion term, so can put a state that dispersion binds, as it does a large adsorbed molecule, far too high. The methods' agreement is therefore also counted without it."], "members": [{"member": "GaAs, at a surface Ga atom", "r²SCAN+rVV10": 1.44, "HSE06-D3(BJ)": 1.49, "rev-vdW-DF2": 1.45, "RPBE": 1.62, "ωB97M-V": 1.75}, {"member": "InP, at a surface In atom", "r²SCAN+rVV10": 1.22, "HSE06-D3(BJ)": 1.29, "rev-vdW-DF2": 1.25, "RPBE": 1.42, "ωB97M-V": 1.53}], "agreement": {"margin": 0.03, "all methods but RPBE": {"on_each_member's_sign": {"agree": 2, "disagree": 0}, "on_each_pair's_order": {"agree": 1, "disagree": 0}}, "all methods": {"on_each_member's_sign": {"agree": 2, "disagree": 0}, "on_each_pair's_order": {"agree": 1, "disagree": 0}}, "HSE06-D3(BJ) against r²SCAN+rVV10": {"on_each_member's_sign": {"agree": 2, "disagree": 0}, "on_each_pair's_order": {"agree": 1, "disagree": 0}, "mean_difference": 0.06, "mean_absolute_difference_as_percent_of_the_mean_size": 4.5, "mean_absolute_difference_in_changes_between_members_as_percent_of_their_mean_size": 9.1}, "rev-vdW-DF2 against r²SCAN+rVV10": {"on_each_member's_sign": {"agree": 2, "disagree": 0}, "on_each_pair's_order": {"agree": 1, "disagree": 0}, "mean_difference": 0.02, "mean_absolute_difference_as_percent_of_the_mean_size": 1.5, "mean_absolute_difference_in_changes_between_members_as_percent_of_their_mean_size": 9.1}, "ωB97M-V against r²SCAN+rVV10": {"on_each_member's_sign": {"agree": 2, "disagree": 0}, "on_each_pair's_order": {"agree": 1, "disagree": 0}, "mean_difference": 0.31, "mean_absolute_difference_as_percent_of_the_mean_size": 23.3, "mean_absolute_difference_in_changes_between_members_as_percent_of_their_mean_size": 0.0}, "RPBE against r²SCAN+rVV10": {"on_each_member's_sign": {"agree": 2, "disagree": 0}, "on_each_pair's_order": {"agree": 1, "disagree": 0}, "mean_difference": 0.19, "mean_absolute_difference_as_percent_of_the_mean_size": 14.3, "mean_absolute_difference_in_changes_between_members_as_percent_of_their_mean_size": 9.1}}}, {"quantity": "the saddle's energy from the gas, in eV", "methods_and_checks": ["Plane-wave PAW DFT on slabs in the DFT code, with no zero-point terms. A learned potential proposed the structures, r²SCAN+rVV10 converged them, and any other method is a single point on those. This sort of step hasn't been checked against measurements. Where 17 of our saddles' energies from the gas were set against experiments, mostly for small molecules on silicon and metals, r²SCAN+rVV10 was off by 0.38 eV on average (70% of their mean size), and too low in 16. On the same structures the error was 0.30 eV (55%) in rev-vdW-DF2, 0.28 eV (51%) in RPBE. RPBE has no dispersion term, so can put a state that dispersion binds, as it does a large adsorbed molecule, far too high. The methods' agreement is therefore also counted without it."], "members": [{"member": "GaAs, at a surface Ga atom", "r²SCAN+rVV10": 1.38, "HSE06-D3(BJ)": 1.41, "rev-vdW-DF2": 1.4, "RPBE": 1.62, "ωB97M-V": 1.66}, {"member": "InP, at a surface In atom", "r²SCAN+rVV10": 1.16, "HSE06-D3(BJ)": 1.21, "rev-vdW-DF2": 1.21, "RPBE": 1.42, "ωB97M-V": 1.44}], "agreement": {"margin": 0.03, "all methods but RPBE": {"on_each_member's_sign": {"agree": 2, "disagree": 0}, "on_each_pair's_order": {"agree": 1, "disagree": 0}}, "all methods": {"on_each_member's_sign": {"agree": 2, "disagree": 0}, "on_each_pair's_order": {"agree": 1, "disagree": 0}}, "HSE06-D3(BJ) against r²SCAN+rVV10": {"on_each_member's_sign": {"agree": 2, "disagree": 0}, "on_each_pair's_order": {"agree": 1, "disagree": 0}, "mean_difference": 0.04, "mean_absolute_difference_as_percent_of_the_mean_size": 3.1, "mean_absolute_difference_in_changes_between_members_as_percent_of_their_mean_size": 9.1}, "rev-vdW-DF2 against r²SCAN+rVV10": {"on_each_member's_sign": {"agree": 2, "disagree": 0}, "on_each_pair's_order": {"agree": 1, "disagree": 0}, "mean_difference": 0.035, "mean_absolute_difference_as_percent_of_the_mean_size": 2.8, "mean_absolute_difference_in_changes_between_members_as_percent_of_their_mean_size": 13.6}, "ωB97M-V against r²SCAN+rVV10": {"on_each_member's_sign": {"agree": 2, "disagree": 0}, "on_each_pair's_order": {"agree": 1, "disagree": 0}, "mean_difference": 0.28, "mean_absolute_difference_as_percent_of_the_mean_size": 22.0, "mean_absolute_difference_in_changes_between_members_as_percent_of_their_mean_size": 0.0}, "RPBE against r²SCAN+rVV10": {"on_each_member's_sign": {"agree": 2, "disagree": 0}, "on_each_pair's_order": {"agree": 1, "disagree": 0}, "mean_difference": 0.25, "mean_absolute_difference_as_percent_of_the_mean_size": 19.7, "mean_absolute_difference_in_changes_between_members_as_percent_of_their_mean_size": 9.1}}}, {"quantity": "the adsorption energy, in eV", "methods_and_checks": ["Plane-wave PAW DFT on slabs in the DFT code, with no zero-point terms. A learned potential proposed the structures, r²SCAN+rVV10 converged them, and any other method is a single point on those. This sort of step hasn't been checked against measurements. Where 17 of our saddles' energies from the gas were set against experiments, mostly for small molecules on silicon and metals, r²SCAN+rVV10 was off by 0.38 eV on average (70% of their mean size), and too low in 16. On the same structures the error was 0.30 eV (55%) in rev-vdW-DF2, 0.28 eV (51%) in RPBE. RPBE has no dispersion term, so can put a state that dispersion binds, as it does a large adsorbed molecule, far too high. The methods' agreement is therefore also counted without it."], "members": [{"member": "GaAs, at a surface Ga atom", "r²SCAN+rVV10": -0.06, "HSE06-D3(BJ)": -0.08, "rev-vdW-DF2": -0.05, "RPBE": 0.04, "ωB97M-V": -0.08}, {"member": "InP, at a surface In atom", "r²SCAN+rVV10": -0.06, "HSE06-D3(BJ)": -0.09, "rev-vdW-DF2": -0.05, "RPBE": 0.04, "ωB97M-V": -0.09}], "agreement": {"margin": 0.03, "all methods but RPBE": {"on_each_member's_sign": {"agree": 2, "disagree": 0}, "on_each_pair's_order": {"agree": 0, "disagree": 0, "too_close_to_tell": 1}}, "all methods": {"on_each_member's_sign": {"agree": 0, "disagree": 2}, "on_each_pair's_order": {"agree": 0, "disagree": 0, "too_close_to_tell": 1}}, "HSE06-D3(BJ) against r²SCAN+rVV10": {"on_each_member's_sign": {"agree": 2, "disagree": 0}, "on_each_pair's_order": {"agree": 0, "disagree": 0, "too_close_to_tell": 1}, "mean_difference": -0.025, "mean_absolute_difference_as_percent_of_the_mean_size": 41.7, "mean_absolute_difference_in_changes_between_members_as_percent_of_their_mean_size": null}, "rev-vdW-DF2 against r²SCAN+rVV10": {"on_each_member's_sign": {"agree": 2, "disagree": 0}, "on_each_pair's_order": {"agree": 0, "disagree": 0, "too_close_to_tell": 1}, "mean_difference": 0.01, "mean_absolute_difference_as_percent_of_the_mean_size": 16.7, "mean_absolute_difference_in_changes_between_members_as_percent_of_their_mean_size": null}, "ωB97M-V against r²SCAN+rVV10": {"on_each_member's_sign": {"agree": 2, "disagree": 0}, "on_each_pair's_order": {"agree": 0, "disagree": 0, "too_close_to_tell": 1}, "mean_difference": -0.025, "mean_absolute_difference_as_percent_of_the_mean_size": 41.7, "mean_absolute_difference_in_changes_between_members_as_percent_of_their_mean_size": null}, "RPBE against r²SCAN+rVV10": {"on_each_member's_sign": {"agree": 0, "disagree": 2}, "on_each_pair's_order": {"agree": 0, "disagree": 0, "too_close_to_tell": 1}, "mean_difference": 0.1, "mean_absolute_difference_as_percent_of_the_mean_size": 166.7, "mean_absolute_difference_in_changes_between_members_as_percent_of_their_mean_size": null}}}, {"quantity": "the reaction energy, in eV", "methods_and_checks": ["Plane-wave PAW DFT on slabs in the DFT code, with no zero-point terms. A learned potential proposed the structures, r²SCAN+rVV10 converged them, and any other method is a single point on those. This sort of step hasn't been checked against measurements. Where 17 of our saddles' energies from the gas were set against experiments, mostly for small molecules on silicon and metals, r²SCAN+rVV10 was off by 0.38 eV on average (70% of their mean size), and too low in 16. On the same structures the error was 0.30 eV (55%) in rev-vdW-DF2, 0.28 eV (51%) in RPBE. RPBE has no dispersion term, so can put a state that dispersion binds, as it does a large adsorbed molecule, far too high. The methods' agreement is therefore also counted without it."], "members": [{"member": "GaAs, at a surface Ga atom", "r²SCAN+rVV10": -0.33, "HSE06-D3(BJ)": -0.34, "rev-vdW-DF2": -0.3, "RPBE": -0.46, "ωB97M-V": -0.35}, {"member": "InP, at a surface In atom", "r²SCAN+rVV10": -0.42, "HSE06-D3(BJ)": -0.44, "rev-vdW-DF2": -0.38, "RPBE": -0.51, "ωB97M-V": -0.44}], "agreement": {"margin": 0.03, "all methods but RPBE": {"on_each_member's_sign": {"agree": 2, "disagree": 0}, "on_each_pair's_order": {"agree": 1, "disagree": 0}}, "all methods": {"on_each_member's_sign": {"agree": 2, "disagree": 0}, "on_each_pair's_order": {"agree": 1, "disagree": 0}}, "HSE06-D3(BJ) against r²SCAN+rVV10": {"on_each_member's_sign": {"agree": 2, "disagree": 0}, "on_each_pair's_order": {"agree": 1, "disagree": 0}, "mean_difference": -0.015, "mean_absolute_difference_as_percent_of_the_mean_size": 4.0, "mean_absolute_difference_in_changes_between_members_as_percent_of_their_mean_size": 11.1}, "rev-vdW-DF2 against r²SCAN+rVV10": {"on_each_member's_sign": {"agree": 2, "disagree": 0}, "on_each_pair's_order": {"agree": 1, "disagree": 0}, "mean_difference": 0.035, "mean_absolute_difference_as_percent_of_the_mean_size": 9.3, "mean_absolute_difference_in_changes_between_members_as_percent_of_their_mean_size": 11.1}, "ωB97M-V against r²SCAN+rVV10": {"on_each_member's_sign": {"agree": 2, "disagree": 0}, "on_each_pair's_order": {"agree": 1, "disagree": 0}, "mean_difference": -0.02, "mean_absolute_difference_as_percent_of_the_mean_size": 5.3, "mean_absolute_difference_in_changes_between_members_as_percent_of_their_mean_size": 0.0}, "RPBE against r²SCAN+rVV10": {"on_each_member's_sign": {"agree": 2, "disagree": 0}, "on_each_pair's_order": {"agree": 1, "disagree": 0}, "mean_difference": -0.11, "mean_absolute_difference_as_percent_of_the_mean_size": 29.3, "mean_absolute_difference_in_changes_between_members_as_percent_of_their_mean_size": 44.4}}}]}